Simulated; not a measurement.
{"formula": "EuWO4", "space_group": "I4_1/a", "property": "relaxed structure and ground state", "method": {"name": "LDA", "program": "dft", "in_general": "The crystal is relaxed with density functional theory in a plane-wave PAW code, using LDA, the local density approximation, with spin. DFT starts from a learned potential's guess (PET-MAD or PET-OMat) where that lies near the starting structure, and from the starting structure too where the guess goes far. A few collinear magnetic orders are tried wherever a moment survives, and the relaxation keeps the starting symmetry unless such an order lowers it. All this is at 0 K, for perfectly ordered crystals, without zero-point energy, spin–orbit coupling, a Hubbard U or long-range dispersion forces.", "caveats": ["Its PAW files were made for PBE, and in tests two programs' LDA formation energies typically differed by 0.01 eV per atom, and by 0.02 in oxides."]}, "caution": "Some of these results are doubtful; see the notes after them.", "values": {"volume_Å3_per_atom": 13.02, "density_g_per_cm3": 8.5, "formation_energy_eV_per_atom": -2.952, "band_gap_eV": 0.26, "least_direct_gap_eV": 0.32, "magnetic_order": "antiferromagnetic", "net_spin_moment_μB_per_formula_unit": 0.0, "largest_atomic_spin_moment_μB": 6.47}, "structure": {"origin_choice": 2, "cell": {"a": 5.262, "c": 11.286}, "sites": [["Eu", "4a", 0, 0.25, 0.125], ["W", "4b", 0, 0.25, 0.625], ["O", "16f", 0.1595, 0.011, 0.7116]], "relaxed_in": "LDA", "starting_structure": "a calculated one from the Open Quantum Materials Database", "before_relaxation": {"space_group": "I4_1/a", "origin_choice": 2, "cell": {"a": 5.283, "c": 11.446}, "sites": [["Eu", "4a", 0, 0.25, 0.125], ["W", "4b", 0, 0.25, 0.625], ["O", "16f", 0.154, 0.0097, 0.7117]]}}, "notes_on_the_results": {"notes": ["Relaxed EuWO₄: space group I4_1/a, 12 atoms in the primitive cell, 13.02 Å³ per atom, 8.50 g/cm³", "Neighbours: Eu has 8 O (4 at 2.45 and 4 at 2.46 Å) [EuO₈ triangular dodecahedron]. W has 4 O at 1.80 Å [WO₄ tetrahedron, angles 107 to 114°]. O has 1 W at 1.80 Å and 2 Eu at 2.45 and 2.46 Å. The shortest Eu–W distance is 3.72 Å, Eu–Eu 3.86 Å and W–W 3.86 Å.", "Formation energy: −2.952 eV per atom, from bcc Eu (space group Im-3m, antiferromagnetic in LDA), bcc W (space group Im-3m) and O₂ molecules.", "Magnetism: antiferromagnetic, with no net moment. Spins are opposed in all of the Eu–Eu pairs at 3.86 Å and in none at 5.26 Å. The spins form alternating (001) layers, 2.8 Å apart. The moments within atomic spheres, whose radii are about 0.4 of each atom's shortest bond and so grow with it, are Eu ±6.47 μB.", "This is the lowest state found from six collinear starts. On the structure relaxed from parallel spins, rougher runs with fewer k-points give the states these energies in meV per Eu, by the share of Eu–Eu pairs that are opposed: half at 3.86 Å and all at 5.26 Å, −1.1; this order (all at 3.86 Å and none at 5.26 Å), −1.1; 3/4 at 3.86 Å and half at 5.26 Å, −0.9; half at 3.86 Å and none at 5.26 Å, −0.6; parallel, 0. With the full k-points, and relaxed only where that promised a gain, this state lies 1.0 meV per Eu below parallel spins. This order promised next to none, so its structure is the one to which the parallel start relaxed. The list leaves out further states, from −0.4 up.", "Band gap (LDA): 0.26 eV, indirect, from the zone-boundary point k = (0.5, 0.5, 0.5) to Γ. The least direct gap is 0.32 eV, at a point near k = (0.39, 0.58, 0). But LDA puts europium's filled 4f states too high, so the real gap may be much wider. Here k is in the reciprocal axes of the conventional cell."], "on_the_method": {"caveats": ["The least direct gap is 0.32 eV, at a point near k = (0.39, 0.58, 0). But LDA puts europium's filled 4f states too high, so the real gap may be much wider."]}}, "run_times": {"this_calculation": ["The learned potential PET-OMat, first guess at the structure, which DFT may not use (12 atoms): 13 s on 4 vCPUs (AMD EPYC).", "LDA single point, 7 runs (12 atoms, spin-polarised): from 6 s (75 k-points, light settings) to 60 s (245 k-points) on 4 vCPUs, summing to 3.1 min.", "LDA single point, 4 runs (24 atoms, 64 k-points, spin-polarised, light settings): 7 to 11 s each on 16 vCPUs (AMD EPYC), summing to 36 s.", "LDA relaxation (12 atoms, 128 k-points, spin-polarised, 6 steps): 21 s on 16 vCPUs (AMD EPYC).", "LDA single point with band energies (12 atoms, 245 k-points, bands at 127 k-points, spin-polarised): 37 s on 16 vCPUs (Intel Xeon).", "LDA single point with band energies (12 atoms, 245 k-points, bands at 17 k-points, spin-polarised): 70 s on 4 vCPUs (Intel Xeon).", "Together these used 43 vCPU-minutes."]}}